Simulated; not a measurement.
{"case": "Ga in place of Si at the interface of CoSi₂(001) on Si(001), with half a plane of Co", "method": "The results below are calculated by density functional theory, and not measured. Each follows the name of its functional. The learned potential PET-MAD relaxed 236 starting structures. From its lowest and displacements of the best, r²SCAN in our DFT code (PAW, 500 eV, Gaussian smearing of 0.1 eV) relaxed 25 to 0.02 eV/Å on a shifted 3×3 k-mesh, and gave the listed sites' values on 6×6. The slab has a dipole correction. Its two ends are held, at the distance that PET-MAD's relaxation or else the clean cell gave, unless r²SCAN's stress across it was over 0.3 GPa and so reset that. HSE06, also in our DFT code, ran on the whole cell at r²SCAN's structures. Its value is its difference from r²SCAN on 4×4, added to r²SCAN's. Taking that on 3×3 instead moves the energies and shifts that are given by up to 0.03 eV. For 5 of HSE06's sites our DFT code warned that a state with a gap or unpaired electrons might lie lower, which wasn't pursued. Band edges are the bulk crystal's in the same functional, placed in the cell by the potential at its atoms. For the lower density, only each region's lowest site, and any undistorted rival of a distorted one, were relaxed again by r²SCAN in a wider cell, with spin where they had it and values on 3×3. The meshes leave a change of under about 0.03 eV between the densities unresolved. A site has spin only where a moment is given. Nothing has spin–orbit coupling.", "check_against_measurements": "This method failed its check against measurements: r²SCAN missed 14 segregation and partition energies at silicides and germanides by 0.46 eV (root mean square), against 0.28 eV for guessing zero, though nearly all of those rest on one study each and about half weren't at equilibrium. Its shifts at the lowest site missed 22 measured changes in the effective barrier, mostly at unknown densities of dopant, by 0.26 eV, against 0.29 eV for guessing no change, and had the right sign for only 11 of the 15 that were 0.1 eV or more. No measurement tested the segregation energy from the semiconductor's interior, which site is lowest, the barriers themselves, or any value in HSE06 or at the lower density.", "numerical_checks": "In 24 cases at contacts, r²SCAN single points in VASP came within 0.08 eV of our DFT code's for one segregation energy each and any shift, and a finer k-mesh moved those by up to 0.04 eV. A longer search found no lower site for that energy but for a form of Se in Si that only a dense sheet can take. A slab thinner by a fifth moved four dopants' energies at one contact by up to 0.07 eV from the semiconductor's interior and 0.13 eV from the metal's.", "limits": "This is one ordered interface at 0 K, with one dopant atom in each cell. It has no steps, dislocations, vacancies, clusters or second phases, which can dominate a real sample, and nothing tests whether so much of the dopant would dissolve.", "interface": "Calculated figures here are r²SCAN's, unless another method is named. CoSi₂ (fluorite type, space group Fm-3m, with a = 5.32 Å before straining) is laid with its (001) face on Si(001), and its [1 0 0] direction along the semiconductor's [1 0 0]. The semiconductor has r²SCAN's own lattice, and the contact is strained to fit it, by +2.4% both along that direction and across it. That leaves it under a mean tension of 3.8 GPa, which a relaxed film lacks. That stress lowers a dopant's energy inside the contact by about 0.12 eV for each 5 Å³ that it adds, and does the opposite for one that shrinks the crystal. The Si ends in a plane of 4 Si, with 2 bonds between those atoms. The next plane has 2 Co, and the one over it 8 Si. The bonds from the semiconductor to the contact, up to 1.2 times the sum of the covalent radii, are 6 Si–Co of 2.31 to 2.32 Å and 4 Si–Si of 2.37 to 2.48 Å. The slab has 30 Å of the semiconductor under 14 Å of the contact. The contact's far face is held on the strained crystal's sites, and is bare. Hydrogen closes every bond of the semiconductor's far face. The learned potential PET-MAD searched over where each crystal ends and how the two lie, with single atoms of Co and Si added or removed, and r²SCAN relaxed 10 of its lowest structures. The lowest of those was taken. Short anneals with that potential then found no lower arrangement of the same atoms. The search may have missed a lower structure, and kept only abrupt ones, so any mixing or further reaction of the two crystals is left out. The structure wasn't compared with a measured one.", "definitions": "The segregation energy is that of the cell with Ga on the lowest site found at the interface, less that with it on the lowest found in one side's interior, both in place of Si. It is negative where the dopant prefers the interface, which reaches from about 3.8 Å under the boundary to 3.8 Å over it. The boundary is the height at which Si, below, meets CoSi₂. The energies in sites count from that lowest site at the interface. Every cell is neutral and has one dopant, so in an interior too the dopants form a sheet. Its carriers can pass to the other side, 1 to 2 nm away, so that reference isn't a bulk crystal's at a set Fermi level. The shift is the doped cell's barrier for electrons less the clean cell's, from the electrostatic potential at the deep atoms of each side, so that it includes any band bending in the first 1 to 2 nm. The barrier for holes changes by as much the other way. A barrier lies between the Fermi level and a band edge of bulk Si, and is negative where the Fermi level is in that band. Ga was also tried in place of Co or as an interstitial, with DFT only where the potential put that near the lowest. Sites that replace different atoms are compared at the chemical potentials that the crystals Si and CoSi₂ set.", "warnings": ["In r²SCAN the fit leaves CoSi₂ under a mean tension of 3.8 GPa, which can move a misfitting dopant's energy there by tenths of an eV from a relaxed film's.", "Some of these results are doubtful; see the notes after them."], "dopant_density_in_1e14_per_cm2": 1.69, "segregation_energy_eV": {"from the interior of Si": {"r2SCAN": -0.69, "HSE06": -0.88}, "from the interior of CoSi₂": {"r2SCAN": -0.56, "HSE06": -0.53}}, "electron_barrier_shift_eV": {"r2SCAN": 0.05, "HSE06": 0.06}, "lowest_site_at_the_interface": {"relaxed_in": "r2SCAN", "place": "the second atomic layer of CoSi₂", "sort": "in place of Si", "height_over_the_boundary_A": 1.7, "neighbours": "1 Si at 2.40 Å and 2 Co at 2.41 to 2.45 Å", "replaces_atom": 101}, "partition_energy_eV": {"inside CoSi₂ less inside Si": {"r2SCAN": -0.12, "HSE06": -0.35}}, "barriers_eV": {"r2SCAN": {"clean": {"for electrons": 0.59, "for holes": 0.19}, "doped": {"for electrons": 0.64, "for holes": 0.14}}, "HSE06": {"clean": {"for electrons": 0.81, "for holes": 0.35}, "doped": {"for electrons": 0.87, "for holes": 0.29}}}, "at_a_lower_density_in_r2SCAN": {"dopant_density_in_1e14_per_cm2": 0.84, "segregation_energy_eV": {"from the interior of Si": -0.66, "from the interior of CoSi₂": -0.62}, "electron_barrier_shift_eV": 0.01, "neighbours_at_the_interface": "1 Si at 2.40 Å and 2 Co at 2.40 to 2.45 Å"}, "sites": [{"relaxed_in": "r2SCAN", "place": "the interior of Si", "sort": "in place of Si", "height_over_the_boundary_A": -14.0, "neighbours": "4 Si at 2.38 Å", "replaces_atom": 54, "counts_as_the_interface": false, "energy_eV": {"r2SCAN": 0.69, "HSE06": 0.88}, "raises_the_upper_ends_levels_against_the_lowers_by_eV": {"r2SCAN": -0.18}}, {"relaxed_in": "r2SCAN", "place": "the seventh atomic layer of Si", "sort": "in place of Si", "height_over_the_boundary_A": -8.6, "neighbours": "4 Si at 2.38 to 2.39 Å", "replaces_atom": 58, "counts_as_the_interface": false, "energy_eV": {"r2SCAN": 0.65}, "raises_the_upper_ends_levels_against_the_lowers_by_eV": {"r2SCAN": -0.16}}, {"relaxed_in": "r2SCAN", "place": "the third atomic layer of Si", "sort": "in place of Si", "height_over_the_boundary_A": -3.1, "neighbours": "4 Si at 2.38 to 2.39 Å", "replaces_atom": 86, "counts_as_the_interface": true, "energy_eV": {"r2SCAN": 0.44, "HSE06": 0.55}, "electron_barrier_shift_eV": {"r2SCAN": 0.2, "HSE06": 0.34}}, {"relaxed_in": "r2SCAN", "place": "the second atomic layer of Si", "sort": "in place of Si", "height_over_the_boundary_A": -1.9, "neighbours": "4 Si at 2.36 to 2.51 Å and 1 Co at 2.44 Å", "replaces_atom": 81, "counts_as_the_interface": true, "energy_eV": {"r2SCAN": 0.23}, "electron_barrier_shift_eV": {"r2SCAN": 0.19}}, {"relaxed_in": "r2SCAN", "place": "the first atomic layer of Si", "sort": "in place of Si", "height_over_the_boundary_A": -0.6, "neighbours": "4 Si at 2.38 to 2.54 Å", "replaces_atom": 82, "counts_as_the_interface": true, "energy_eV": {"r2SCAN": 0.32}, "electron_barrier_shift_eV": {"r2SCAN": 0.14}}, {"relaxed_in": "r2SCAN", "place": "the interface", "sort": "as an interstitial", "height_over_the_boundary_A": 0.0, "neighbours": "6 Si at 2.60 to 2.93 Å and 3 Co at 2.63 to 3.03 Å", "counts_as_the_interface": true, "energy_eV": {"r2SCAN": 0.1}, "electron_barrier_shift_eV": {"r2SCAN": -0.11}}, {"relaxed_in": "r2SCAN", "place": "the second atomic layer of CoSi₂", "sort": "in place of Si", "height_over_the_boundary_A": 1.7, "neighbours": "1 Si at 2.40 Å and 2 Co at 2.41 to 2.45 Å", "replaces_atom": 101, "counts_as_the_interface": true, "energy_eV": {"r2SCAN": 0.0, "HSE06": 0.0}, "electron_barrier_shift_eV": {"r2SCAN": 0.05, "HSE06": 0.06}}, {"relaxed_in": "r2SCAN", "place": "the second atomic layer of CoSi₂", "sort": "in place of Si", "height_over_the_boundary_A": 1.7, "neighbours": "3 Co at 2.38 Å and 1 Si at 2.67 Å", "replaces_atom": 109, "counts_as_the_interface": true, "energy_eV": {"r2SCAN": 0.1, "HSE06": 0.01}, "electron_barrier_shift_eV": {"r2SCAN": 0.03, "HSE06": 0.04}}, {"relaxed_in": "r2SCAN", "place": "the second atomic layer of CoSi₂", "sort": "in place of Si", "height_over_the_boundary_A": 1.9, "neighbours": "3 Co at 2.36 Å and 1 Si at 2.58 Å", "replaces_atom": 102, "counts_as_the_interface": true, "energy_eV": {"r2SCAN": 0.19}, "electron_barrier_shift_eV": {"r2SCAN": 0.02}}, {"relaxed_in": "r2SCAN", "place": "the interior of CoSi₂", "sort": "in place of Si", "height_over_the_boundary_A": 9.6, "neighbours": "4 Co at 2.39 Å and 2 Si at 2.63 to 2.64 Å", "replaces_atom": 139, "counts_as_the_interface": false, "energy_eV": {"r2SCAN": 0.56, "HSE06": 0.53}}], "change_in_an_electrons_potential_energy": {"about": "In r²SCAN, with the dopant on that lowest site: the median over the other atoms in slices of 4 Å, against the deep atoms of Si.", "height_over_the_boundary_A": [-30, -26, -22, -18, -14, -10, -6, -2, 2, 6, 10, 13], "eV": [0.0, 0.0, 0.0, 0.0, 0.0, 0.0, 0.0, 0.0, 0.01, -0.03, -0.05, -0.05]}, "structures": {"about": "Cartesian positions in Å, both relaxed in r²SCAN. The doped one has the lowest site at the interface, and began from PET-MAD's relaxed structure. Atoms count from 1.", "cell": [[7.6993, 0.0, 0.0], [0.0, 7.6993, 0.0], [0.0, 0.0, 59.4562]], "boundary_z": 38.17, "held_atoms": [1, 2, 9, 10, 17, 18, 25, 26, 33, 34, 35, 36, 37, 38, 39, 40, 144, 145, 146, 152, 153, 154, 160, 161, 162, 168, 169, 170], "clean": ["Si 3.557 3.856 7.873", "Si 3.905 5.781 9.158", "Si 5.825 1.931 10.518", "Si 5.788 3.856 11.878", "Si 0.014 0.006 13.238", "Si 0.016 1.931 14.600", "Si 1.941 5.781 15.961", "Si 1.941 0.007 17.323", "Si 3.557 0.006 7.874", "Si 3.905 1.931 9.159", "Si 5.825 5.781 10.518", "Si 5.788 0.006 11.878", "Si 0.014 3.856 13.239", "Si 0.016 5.781 14.600", "Si 1.941 1.931 15.961", "Si 1.941 3.856 17.321", "Si 7.406 3.856 7.874", "Si 0.055 5.781 9.159", "Si 1.976 1.931 10.518", "Si 1.939 3.856 11.878", "Si 3.863 0.007 13.238", "Si 3.866 1.931 14.600", "Si 5.791 5.781 15.961", "Si 5.790 0.007 17.323", "Si 7.406 0.007 7.874", "Si 0.055 1.931 9.159", "Si 1.976 5.781 10.518", "Si 1.939 0.006 11.878", "Si 3.863 3.856 13.239", "Si 3.866 5.781 14.600", "Si 5.791 1.931 15.961", "Si 5.790 3.856 17.321", "H 2.083 3.855 7.671", "H 4.123 3.855 6.500", "H 2.083 0.006 7.673", "H 4.122 0.007 6.500", "H 0.273 3.855 6.500", "H 5.933 3.857 7.672", "H 5.933 0.007 7.671", "H 0.273 0.007 6.500", "Si 3.866 3.856 18.682", "Si 3.866 5.780 20.045", "Si 5.790 1.933 21.406", "Si 5.790 3.856 22.771", "Si 0.016 0.007 24.124", "Si 0.016 1.927 25.491", "Si 1.940 5.788 26.851", "Si 1.940 0.006 28.226", "Si 3.865 3.859 29.555", "Si 3.866 0.007 18.684", "Si 3.866 1.933 20.045", "Si 5.790 5.780 21.406", "Si 5.790 0.007 22.764", "Si 0.016 3.856 24.133", "Si 0.016 5.786 25.489", "Si 1.940 1.925 26.853", "Si 1.940 3.858 28.199", "Si 3.865 0.006 29.593", "Si 0.016 3.856 18.682", "Si 0.016 5.780 20.045", "Si 1.941 1.933 21.406", "Si 1.941 3.856 22.771", "Si 3.865 0.007 24.124", "Si 3.865 1.927 25.491", "Si 5.790 5.788 26.851", "Si 5.790 0.006 28.226", "Si 0.016 3.859 29.555", "Si 0.016 0.007 18.684", "Si 0.016 1.933 20.045", "Si 1.941 5.780 21.406", "Si 1.941 0.007 22.764", "Si 3.865 3.856 24.133", "Si 3.865 5.786 25.490", "Si 5.790 1.925 26.853", "Si 5.790 3.858 28.199", "Si 0.016 0.006 29.593", "Si 3.865 5.761 30.938", "Si 5.790 1.959 32.291", "Si 5.790 3.851 33.711", "Si 0.015 0.000 34.945", "Si 0.015 1.873 36.401", "Si 1.940 6.361 37.618", "Si 3.865 1.953 30.931", "Si 5.790 5.756 32.300", "Si 5.790 0.013 33.601", "Si 0.015 3.849 35.095", "Si 0.015 5.826 36.381", "Si 1.940 1.075 37.645", "Si 0.016 5.761 30.938", "Si 1.940 1.958 32.291", "Si 1.940 3.851 33.711", "Si 3.865 0.000 34.945", "Si 3.865 1.873 36.401", "Si 5.790 6.361 37.619", "Si 0.016 1.953 30.932", "Si 1.940 5.756 32.300", "Si 1.940 0.013 33.601", "Si 3.865 3.849 35.095", "Si 3.865 5.827 36.380", "Si 5.790 1.075 37.645", "Si 5.792 5.860 39.940", "Si 3.865 7.671 40.126", "Co 1.940 3.902 41.132", "Si 3.865 3.863 42.520", "Si 1.940 5.732 42.592", "Co 0.015 1.969 43.853", "Co 3.865 1.752 38.726", "Si 5.790 1.854 39.991", "Si 3.865 3.625 39.972", "Co 1.940 7.674 41.364", "Si 3.865 0.022 42.622", "Si 1.940 1.966 42.557", "Co 0.015 5.757 43.863", "Si 1.939 5.860 39.940", "Si 0.015 7.670 40.125", "Co 5.790 3.902 41.132", "Si 0.015 3.862 42.520", "Si 5.789 5.732 42.592", "Co 3.865 1.969 43.853", "Co 0.015 1.753 38.726", "Si 1.940 1.854 39.990", "Si 0.015 3.625 39.971", "Co 5.790 7.674 41.364", "Si 0.015 0.023 42.622", "Si 5.790 1.966 42.557", "Co 3.865 5.757 43.863", "Si 1.940 1.945 45.166", "Si 0.015 3.859 45.186", "Co 5.790 0.016 46.464", "Si 1.940 5.786 45.166", "Si 0.015 0.015 45.166", "Co 5.790 3.866 46.477", "Si 5.790 1.945 45.166", "Si 3.865 3.859 45.186", "Co 1.940 0.016 46.464", "Si 5.790 5.786 45.166", "Si 3.865 0.015 45.166", "Co 1.940 3.866 46.477", "Si 0.015 0.023 47.770", "Si 5.790 1.938 47.780", "Co 3.865 5.795 49.073", "Si 5.789 5.793 50.374", "Si 3.865 0.018 50.376", "Co 1.940 3.868 51.663", "Si 3.865 3.868 52.956", "Si 1.940 5.793 52.956", "Si 0.015 3.866 47.774", "Si 5.790 5.790 47.776", "Co 3.865 1.942 49.078", "Si 5.789 1.942 50.372", "Si 3.865 3.868 50.377", "Co 1.940 0.018 51.663", "Si 3.865 0.019 52.956", "Si 1.940 1.943 52.956", "Si 3.865 0.023 47.770", "Si 1.940 1.938 47.780", "Co 0.015 5.795 49.073", "Si 1.940 5.793 50.374", "Si 0.015 0.018 50.376", "Co 5.789 3.868 51.663", "Si 0.015 3.868 52.956", "Si 5.790 5.793 52.956", "Si 3.865 3.866 47.774", "Si 1.940 5.790 47.775", "Co 0.015 1.942 49.078", "Si 1.940 1.942 50.372", "Si 0.015 3.868 50.377", "Co 5.789 0.018 51.663", "Si 0.015 0.019 52.956", "Si 5.790 1.943 52.956"], "doped": ["Si 3.557 3.856 7.796", "Si 3.905 5.781 9.081", "Si 5.825 1.936 10.442", "Si 5.788 3.862 11.803", "Si 0.014 0.015 13.164", "Si 0.016 1.941 14.526", "Si 1.941 5.795 15.888", "Si 1.941 0.021 17.251", "Si 3.557 0.006 7.797", "Si 3.905 1.931 9.082", "Si 5.825 5.785 10.442", "Si 5.788 0.012 11.803", "Si 0.014 3.865 13.164", "Si 0.016 5.791 14.526", "Si 1.941 1.945 15.888", "Si 1.941 3.871 17.250", "Si 7.406 3.856 7.797", "Si 0.055 5.781 9.082", "Si 1.976 1.936 10.442", "Si 1.939 3.862 11.803", "Si 3.863 0.016 13.164", "Si 3.866 1.941 14.526", "Si 5.791 5.795 15.888", "Si 5.790 0.021 17.251", "Si 7.406 0.007 7.797", "Si 0.055 1.931 9.082", "Si 1.976 5.785 10.442", "Si 1.939 0.012 11.803", "Si 3.863 3.865 13.165", "Si 3.866 5.791 14.526", "Si 5.791 1.945 15.888", "Si 5.790 3.871 17.250", "H 2.083 3.855 7.594", "H 4.123 3.855 6.423", "H 2.083 0.006 7.596", "H 4.122 0.007 6.423", "H 0.273 3.855 6.423", "H 5.933 3.857 7.595", "H 5.933 0.007 7.594", "H 0.273 0.007 6.423", "Si 3.866 3.875 18.612", "Si 3.866 5.800 19.975", "Si 5.790 1.956 21.337", "Si 5.790 3.880 22.703", "Si 0.016 0.035 24.057", "Si 0.016 1.956 25.425", "Si 1.940 5.820 26.785", "Si 1.940 0.038 28.164", "Si 3.867 3.897 29.490", "Si 3.866 0.025 18.614", "Si 3.866 1.952 19.975", "Si 5.790 5.803 21.338", "Si 5.790 0.031 22.697", "Si 0.016 3.883 24.066", "Si 0.016 5.815 25.422", "Si 1.940 1.957 26.789", "Si 1.940 3.891 28.136", "Si 3.867 0.040 29.530", "Si 0.016 3.875 18.612", "Si 0.016 5.800 19.975", "Si 1.941 1.956 21.336", "Si 1.941 3.880 22.702", "Si 3.865 0.035 24.057", "Si 3.865 1.956 25.425", "Si 5.790 5.821 26.782", "Si 5.790 0.038 28.161", "Si 0.013 3.897 29.490", "Si 0.016 0.025 18.614", "Si 0.016 1.952 19.975", "Si 1.941 5.803 21.337", "Si 1.940 0.032 22.696", "Si 3.865 3.883 24.066", "Si 3.864 5.815 25.422", "Si 5.790 1.957 26.787", "Si 5.790 3.893 28.131", "Si 0.014 0.040 29.530", "Si 3.866 5.798 30.879", "Si 5.790 1.997 32.232", "Si 5.790 3.886 33.660", "Si 0.026 0.054 34.880", "Si 0.021 1.912 36.357", "Si 1.939 6.389 37.584", "Si 3.869 1.991 30.865", "Si 5.790 5.793 32.247", "Si 5.790 0.053 33.547", "Si 0.022 3.886 35.039", "Si 0.031 5.876 36.302", "Si 1.940 1.107 37.611", "Si 0.014 5.798 30.879", "Si 1.940 2.004 32.215", "Si 1.940 3.887 33.646", "Si 3.855 0.056 34.880", "Si 3.858 1.914 36.359", "Si 5.789 6.398 37.496", "Si 0.011 1.991 30.864", "Si 1.940 5.797 32.241", "Si 1.940 0.066 33.527", "Si 3.858 3.886 35.038", "Si 3.847 5.878 36.299", "Si 5.789 1.109 37.599", "Ga 5.765 5.765 39.810", "Si 3.860 7.707 40.122", "Co 1.939 3.910 41.120", "Si 3.859 3.845 42.521", "Si 1.937 5.743 42.569", "Co 0.023 1.953 43.864", "Co 3.867 1.769 38.693", "Si 5.787 1.835 39.973", "Si 3.885 3.631 39.977", "Co 1.934 7.698 41.348", "Si 3.864 0.019 42.612", "Si 1.940 1.972 42.553", "Co 0.017 5.751 43.853", "Si 1.989 5.870 39.916", "Si 0.017 7.728 40.131", "Co 5.792 3.802 41.201", "Si 0.022 3.846 42.523", "Si 5.791 5.710 42.554", "Co 3.856 1.954 43.863", "Co 0.013 1.767 38.691", "Si 1.942 1.875 39.964", "Si -0.006 3.617 39.982", "Co 5.791 7.672 41.355", "Si 0.012 0.013 42.618", "Si 5.789 1.927 42.569", "Co 3.862 5.754 43.849", "Si 1.940 1.936 45.171", "Si 0.015 3.854 45.180", "Co 5.789 0.007 46.462", "Si 1.941 5.782 45.159", "Si 0.016 0.002 45.169", "Co 5.789 3.863 46.471", "Si 5.788 1.938 45.164", "Si 3.864 3.855 45.178", "Co 1.940 0.006 46.468", "Si 5.788 5.780 45.153", "Si 3.863 0.002 45.166", "Co 1.940 3.863 46.473", "Si 0.013 0.015 47.769", "Si 5.789 1.935 47.774", "Co 3.865 5.790 49.073", "Si 5.789 5.792 50.372", "Si 3.865 0.014 50.373", "Co 1.940 3.868 51.663", "Si 3.865 3.868 52.956", "Si 1.940 5.793 52.956", "Si 0.014 3.863 47.774", "Si 5.790 5.783 47.772", "Co 3.865 1.938 49.076", "Si 5.789 1.940 50.370", "Si 3.865 3.866 50.373", "Co 1.940 0.018 51.663", "Si 3.865 0.019 52.956", "Si 1.940 1.943 52.956", "Si 3.866 0.016 47.768", "Si 1.940 1.936 47.778", "Co 0.015 5.791 49.074", "Si 1.940 5.792 50.373", "Si 0.015 0.015 50.373", "Co 5.789 3.868 51.663", "Si 0.015 3.868 52.956", "Si 5.790 5.793 52.956", "Si 3.865 3.862 47.773", "Si 1.939 5.783 47.777", "Co 0.014 1.939 49.075", "Si 1.940 1.941 50.370", "Si 0.015 3.866 50.373", "Co 5.789 0.018 51.663", "Si 0.015 0.019 52.956", "Si 5.790 1.943 52.956"]}, "notes_on_the_results": {"warnings": ["On some of the other sites r²SCAN's Fermi level reaches a band edge, which limits their shifts."]}, "run_times": ["r²SCAN relaxation in our DFT code, 31 runs (170 to 340 atoms): 180 to 622 s each on 16 vCPUs (AMD EPYC, Intel Xeon).", "search of the dopant's sites with the learned potential PET-MAD (170 atoms): 807 s on 16 vCPUs (AMD EPYC).", "r²SCAN single point in our DFT code, 32 runs (2 to 340 atoms): 3 to 893 s each on 16 vCPUs (AMD EPYC, Intel Xeon).", "HSE06 single point in our DFT code, 12 runs (170 atoms): 251 to 859 s each on 32 vCPUs (AMD EPYC).", "r²SCAN band edges of a bulk crystal in our DFT code, 2 runs (2 atoms): 5 s each on 16 vCPUs (AMD EPYC).", "HSE06 band edges of a bulk crystal in our DFT code (2 atoms): 7 s on 16 vCPUs (AMD EPYC)."]}